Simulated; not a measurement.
{"formula": "Ti2Co2Au", "space_group": "P4/mbm", "property": "altermagnetism and spin splitting", "method": {"name": "r²SCAN", "program": "The DFT code and BoltzTraP2 26.3.1", "known_error": "Its classing of a given order agreed with a second analysis for all 137 antiferromagnets in our tests, and r²SCAN overstated the largest splitting by 40% in the one metal that we set against photoemission (Yang et al., arXiv:2405.12575)."}, "notes": ["Those differ slightly, which adds to the error of any difference between the runs, and can by itself fail a check.", "The remaining notes are on the crystal's structure and ground state.", "r²SCAN puts the magnetic metals Cr, Fe and Co too low in energy beside many of their compounds, so one that has been made can seem unstable, most of all where that element is among its competing phases.", "r²SCAN can give a metal moments that are too large, or that the real one lacks, and can choose the wrong order."], "structure": {"cell": {"a": 6.86, "c": 2.92}, "sites": [["Ti", "4g", 0.1636, 0.6636, 0], ["Co", "4h", 0.3679, 0.8679, 0.5], ["Au", "2b", 0, 0, 0.5]], "relaxed_in": "r²SCAN", "starting_structure": "a calculated one from the Open Quantum Materials Database"}, "values": {"is_altermagnet": true, "largest_spin_moment_within_a_sphere_μB": 0.71, "wave_type": "d", "mean_splitting_in_the_top_1_eV_of_filled_states_eV": 0.048, "mean_splitting_in_the_bottom_1_eV_of_empty_states_eV": 0.065, "largest_splitting_in_those_filled_states_eV": 0.319, "largest_spin_polarisation_of_a_current_percent": 49, "is_clearly_below_other_sorts_of_order": null, "best_other_order_less_best_altermagnet_meV_per_magnetic_atom": 9.8}, "ground_state": {"method": "r²SCAN", "program": "dft", "energy_above_hull_meV_per_atom": 83, "magnetic_order": "antiferromagnetic"}, "notes_on_the_results": {"notes": ["In the calculated order, spins are parallel out to 2.92 Å, and opposed in all of the Co–Co pairs at 3.79 Å and in none at 3.89 Å. The real crystal's pattern can be another.", "It is an altermagnet, of d-wave type. No translation or inversion takes one spin's atoms to the other's, but a fourfold rotation does. So the two spins' bands are split, with a sign that changes across two surfaces through Γ. Of the orders that were searched, the best that isn't an altermagnet lies 9.8 meV per Co higher. An order that alternates from cell to cell is no altermagnet. For each of the 5 distinct ways to double the cell, the one that is most like this order was also run, with no atom moved from this order's own relaxed structure. The lowest of those, which alternates across the (110) planes, lies 9.8 meV per Co higher. Of the others, 1 couldn't be compared, since it turned into an altermagnet as the electrons converged. One more start in a doubled cell had only some of the spins alternate. Its cell and atoms were relaxed, after which its last run ends as an altermagnet, and isn't counted. The energy that is given for the best other order counts the lowest of the doubled cells too.", "The splittings leave out spin–orbit coupling, and are between each band and the same band of the other spin at its k-point. A mean splitting is over a mesh of 1,009 k-points that is skewed to keep off the planes where symmetry allows no splitting. The largest splitting found in the top 1 eV of the filled states is 0.32 eV, between −0.16 and +0.16 eV from the Fermi level, at a point near k = (0.23, 0.22, 0.2). Bands are paired in order of energy, which understates a splitting where they cross. By BoltzTraP2, at 300 K and with one relaxation time for both spins, a current is polarised by up to 49%, one way along [1 1 0] and the other way along [1 −1 0]. Here k is in the reciprocal axes of the conventional cell."]}, "run_times": {"this_property": ["r²SCAN single point with band energies (10 atoms, 600 k-points, bands at 504 k-points, spin-polarised): 34 s on 16 vCPUs (AMD EPYC).", "BoltzTraP2, band interpolation and Boltzmann transport for one spin (10 atoms, 10 bands, 256 irreducible k-points): 3 s on 16 vCPUs (AMD EPYC).", "r²SCAN single point (10 atoms, 320 k-points, spin-polarised): 40 s on 4 vCPUs (AMD EPYC).", "r²SCAN single point, 6 runs (20 atoms, 160 k-points, spin-polarised): 30 s to 2.0 min each on 16 vCPUs (AMD EPYC), summing to 6.5 min.", "r²SCAN single point (20 atoms, 160 k-points, spin-polarised): 7.7 min on 16 vCPUs (AMD EPYC).", "r²SCAN relaxation, with its SCF unconverged (20 atoms, 128 k-points, spin-polarised): 62 min on 4 vCPUs (Intel Xeon).", "r²SCAN relaxation (20 atoms, 128 k-points, spin-polarised, 4 steps): 65 min on 16 vCPUs (Intel Xeon).", "r²SCAN relaxation (20 atoms, 128 k-points, spin-polarised, 4 steps): 4.9 min on 4 vCPUs (Intel Xeon).", "r²SCAN single point (20 atoms, 160 k-points, spin-polarised): 1.7 min on 4 vCPUs (Intel Xeon).", "Together these used 26 vCPU-hours."]}}